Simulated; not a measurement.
{"formula": "Co4IrAl5", "space_group": "P4/mmm", "property": "magnetic ground state among collinear orders", "method": {"name": "r²SCAN", "program": "dft", "known_error": "On metals of V to Ni other than oxides and halides in our tests, it told rightly whether a magnet has a net moment or is an antiferromagnet in 82 of 96, made strong magnets' net moments 14% too large on average, and gave moments to 13 of 22 that have no magnetic order. Its competing phases and elements may have used any of our builds. Put on one zero, their energies agreed within 0.13 meV per atom in nine of ten, but about one magnetic run in fifty ended in another state."}, "notes": ["The moments are spins alone, and a site's is that within a sphere whose radius is about 0.4 of its atom's shortest bond.", "A label such as Co1 counts that element's sites, in the structure's order.", "The values with spin–orbit coupling rest on a further run, with no atom moved and the spins started along c. All the others leave it out.", "r²SCAN puts the magnetic metals Cr, Fe and Co too low in energy beside many of their compounds, so one that has been made can seem unstable, most of all where that element is among its competing phases.", "Plain r²SCAN's moments in the antiferromagnetic metals that we tested were about right where the measured ones are large, but 1 to 2 μB too high where those are about 2 μB or less. Plain r²SCAN also gives moments, small or large, to many metals that have no magnetic order."], "caution": "Some of these results are doubtful; see the notes after them.", "structure": {"cell": {"a": 2.887, "c": 14.179}, "sites": [["Co", "2g", 0, 0, 0.2064], ["Co", "2g", 0, 0, 0.402], ["Ir", "1a", 0, 0, 0], ["Al", "1d", 0.5, 0.5, 0.5], ["Al", "2h", 0.5, 0.5, 0.1099], ["Al", "2h", 0.5, 0.5, 0.3045]], "relaxed_in": "r²SCAN", "starting_structure": "a calculated one from the Alexandria database"}, "values": {"magnetic_order": "antiferromagnetic", "kind_of_order_is_decided_in_this_method": true, "net_moment_μB_per_formula_unit": 0.0, "site_moments_μB": {"Co1": [0.57, -0.57], "Co2": [0.61, -0.61], "Ir": [0.05, -0.05]}, "with_spin_orbit": {"sizes_of_spin_moments_μB": {"Co": 0.57}}, "without_it_on_the_same_k_points": {"sizes_of_spin_moments_μB": {"Co": 0.57}}, "list_of_orders": [{"order": "the ground state's order (spins opposed in all of the Co1–Co2 pairs at 2.77 Å, all of the Co2–Co2 pairs at 2.79 Å, none of the Co1–Co1 pairs at 2.88 Å and none at 5.86 Å)", "energy_meV_per_magnetic_atom": -10.7}, {"order": "spins opposed in all of the Co1–Co2 pairs at 2.77 Å, all of the Co2–Co2 pairs at 2.79 Å, none of the Co1–Co1 pairs at 2.88 Å and all at 5.86 Å", "energy_meV_per_magnetic_atom": -10.5}, {"order": "spins opposed in all of the Co1–Co2 pairs at 2.77 Å, none of the Co2–Co2 pairs at 2.79 Å, none of the Co1–Co1 pairs at 2.88 Å and all at 5.86 Å", "energy_meV_per_magnetic_atom": -0.6}, {"order": "spins opposed in all of the Co1–Co2 pairs at 2.77 Å, none of the Co2–Co2 pairs at 2.79 Å, none of the Co1–Co1 pairs at 2.88 Å and none at 5.86 Å", "energy_meV_per_magnetic_atom": 0}]}, "ground_state": {"method": "r²SCAN", "program": "dft", "energy_above_hull_meV_per_atom": 14}, "notes_on_the_results": {"notes": ["By their coarse meshes of k-points, the list's energies can be several meV off.", "Spins are opposed in all of the Co1–Co2 pairs at 2.77 Å and in all of the Co2–Co2 pairs at 2.78 Å.", "This is the lowest state found from 27 collinear starts. The list's distances and energies, per Co, are from rougher runs with fewer k-points, on the structure relaxed from parallel spins. With the two compared states relaxed and with the full k-points, this state lies 10.7 meV per Co below the state that parallel spins led to. Some spins of a parallel start turned over by themselves, so there is no relaxed parallel state to compare with. The list leaves out further states, from −0.2 up."]}}